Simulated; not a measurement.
{"formula": "Sb2AsP", "space_group": "Cm", "property": "orbital make-up of the electronic states", "method": {"name": "r²SCAN+rVV10, with Löwdin's projections of the states", "program": "our DFT code", "known_error": "In our tests on 61 crystals, our DFT code and VASP agreed within 0.05 eV on a centre and 1 point on a share nine times in ten, but another choice of orbitals often changes a share by 10 to 60% of itself, and typically moves a centre by 0.1 eV, or by 0.3 for an early metal's d and 0.7 for a metal's p."}, "notes": ["Our DFT code projects the states on free atoms' orbitals, made orthogonal by Löwdin's method, and our own script averages over energy, so counts and shares are approximate.", "A shell's centre is the mean energy of the middle 80% of its filled states, over all its element's atoms, and its marks are the means around their 10% and 90% points. Its count includes its share of the bonds, so a formally empty shell has one too.", "Energies are from the valence-band top, and states are counted down to −17 eV. A shell may have gaps between its marks, so its centre is a mean and needn't be a level. Weight in a distant band can pull a mark far out, and the centre too.", "The shares of the highest filled and the lowest empty state are means over any states that are degenerate with them. Those within 0.3 eV can differ, since a flatter band nearby can outweigh that state.", "The rest of the states lies in shells that aren't named, such as most elements' outer s, or in no orbital, as between the atoms.", "These states are calculated without spin–orbit coupling, which would split Sb 5p."], "caution": "The crystal's structure or ground state is in some doubt; see the notes after the results.", "values": {"filled_shells": {"Sb 5s": {"electrons_per_atom": 1.8, "centre_eV": -9.11, "lower_mark_eV": -12.9, "upper_mark_eV": -3.2}, "Sb 5p": {"electrons_per_atom": 2.9, "centre_eV": -3.69, "lower_mark_eV": null, "upper_mark_eV": -1.3}, "As 4s": {"electrons_per_atom": 1.8, "centre_eV": -10.83, "lower_mark_eV": -13.3, "upper_mark_eV": -4.9}, "As 4p": {"electrons_per_atom": 3.5, "centre_eV": -3.28, "lower_mark_eV": -7.9, "upper_mark_eV": -1.1}, "P 3p": {"electrons_per_atom": 3.6, "centre_eV": -3.35, "lower_mark_eV": -8.0, "upper_mark_eV": -1.2}}, "shares_within_0.3_eV_of_the_valence_band_top_percent": {"Sb 5p": 33, "As 4p": 27, "P 3p": 25, "Sb 5s": 8, "As 4s": 2, "the rest": 5}, "shares_within_0.3_eV_of_the_conduction_band_bottom_percent": {"As 4p": 29, "Sb 5p": 25, "P 3p": 25, "Sb 5s": 13, "As 4s": 1, "the rest": 6}, "shares_of_the_highest_filled_state_percent": {"As 4p": 35, "P 3p": 33, "Sb 5p": 17, "Sb 5s": 11, "As 4s": 1, "the rest": 4}, "shares_of_the_lowest_empty_state_percent": {"As 4p": 36, "P 3p": 31, "Sb 5s": 16, "Sb 5p": 12, "the rest": 5}}, "structure": {"cell": {"a": 11.614, "b": 3.912, "c": 4.641, "beta": 90.37}, "sites": [["Sb", "2a", 0, 0, 0], ["Sb", "2a", 0.2665, 0, 0.4757], ["As", "2a", 0.4903, 0, 0.6112], ["P", "2a", 0.7849, 0, 0.1112]], "relaxed_in": "r²SCAN+rVV10", "starting_structure": "a calculated one from the Alexandria database"}, "ground_state": {"method": "r²SCAN+rVV10", "program": "our DFT code", "energy_above_hull_meV_per_atom": 57, "magnetic_order": "none"}, "notes_on_the_results": {"notes": ["Part of Sb 5p lies far down, among the s bands, which pull its lower mark down to −9.7 eV, so that isn't given as a value.", "The remaining notes are on the crystal's structure and ground state.", "In r²SCAN+rVV10, a gap as narrow as this crystal's is often half the real one, or less."]}, "run_times": {"this_property": ["Our DFT code, r²SCAN+rVV10 single point with density of states (4 atoms, 448 k-points, 2,700-point k-mesh for the density of states): 49 s on 16 vCPUs (Intel Xeon)."]}}